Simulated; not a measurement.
{"formula": "Ca2TaMoO6", "space_group": "P2_1/m", "property": "band gap and magnetic moments under pressure", "method": {"name": "r²SCAN+U (U = 2.7 eV on Mo), from cells of slightly less and more volume with the shape and atoms relaxed, at 0 K", "program": "dft", "known_error": "In our tests of r²SCAN on nine mostly stiff crystals without moments, the gap's dE/d ln V was on average 1.0 eV from the measured one and its dE/dP 7 meV per GPa, though a soft crystal's error per GPa can be many times that, and those tests say nothing of a magnet's slopes."}, "notes": ["The slopes leave out spin–orbit coupling, which can change them.", "The remaining notes are on the crystal's structure and ground state.", "The gap in r²SCAN+U may be too narrow, but a U on Mo or W can also open a gap in a crystal that is really a metal.", "r²SCAN+U can choose the wrong magnetic order, or give one to a crystal that really has none."], "caution": "Some of these results are doubtful; see the notes after them.", "values": {"gap_slope_with_pressure_meV_per_GPa": -12.6, "gap_slope_with_log_volume_eV": 2.15, "least_direct_gap_slope_with_log_volume_eV": null, "log_moment_slope_with_log_volume": 0.22, "hydrostatic_bulk_modulus_GPa": 171}, "structure": {"cell": {"a": 5.491, "b": 7.855, "c": 5.685, "beta": 90.17}, "sites": [["Ca", "2e", 0.0096, 0.25, 0.5454], ["Ca", "2e", 0.489, 0.25, 0.062], ["Ta", "2a", 0, 0, 0], ["Mo", "2d", 0.5, 0, 0.5], ["O", "2e", 0.6088, 0.25, 0.4551], ["O", "2e", 0.9064, 0.25, 0.9672], ["O", "4f", 0.1874, 0.0508, 0.287], ["O", "4f", 0.2911, 0.0492, 0.8103]], "relaxed_in": "r²SCAN+U (U = 2.7 eV on Mo)", "starting_structure": "a calculated one from the Materials Project"}, "ground_state": {"method": "r²SCAN+U", "program": "dft", "energy_above_hull_meV_per_atom": 0, "band_gap_eV": 2.34, "band_gap_with_spin_orbit_eV": 2.26, "magnetic_order": "antiferromagnetic"}, "notes_on_the_results": {"notes": ["With 2% less and more volume (steps of 0.02 in ln V), and the shape and atoms relaxed, in the same magnetic order, the pressure changes by +3.57 and −3.28 GPa, which is a bulk modulus of 171 GPa. Each 1% of volume changes a by 0.38%, b by 0.35% and c by 0.27%, and the angles too.", "The r²SCAN+U gap changes by −42 meV when squeezed and by +45 meV when stretched, so dE/d ln V is 2.15 eV and dE/dP is −12.6 meV per GPa.", "The least direct gap changes by −46 meV when squeezed and by +37 meV when stretched. Those make no single slope. The squeezed side alone gives a dE/d ln V of 2.28 eV and the stretched side 1.83, and neither counts as a result.", "The integral of the spin density's size, which is 0.29 μB per atom, changes by −0.45% when squeezed and by +0.44% when stretched, so d ln m/d ln V is 0.22."]}, "run_times": {"this_property": ["r²SCAN+U relaxation in a fixed cell, 7 runs (40 atoms, 90 k-points, spin-polarised): from 56 s (3 steps) to 2.8 min (4 steps) on 16 vCPUs, summing to 12 min.", "r²SCAN+U single point with band energies, 3 runs (40 atoms, 90 k-points, spin-polarised): from 83 s (bands at 56 k-points) to 3.1 min (bands at 38 k-points) on 16 vCPUs, summing to 6.1 min.", "Together these used 4.8 vCPU-hours."]}}